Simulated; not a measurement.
{"formula": "CuBr", "space_group": "F-43m", "property": "the optical frequencies, with the atoms that move in each", "method": {"name": "lattice dynamics at Γ, starting from the crystal as relaxed in vdW-DF3-opt2", "program": "VASP 6.6.1", "run_in": "vdW-DF3-opt2", "as_run": ["VASP calculated the vibrations at Γ from displacements in vdW-DF3-opt2, for the relaxed crystal."], "in_general": "The harmonic frequencies at the zone centre of the primitive cell are calculated in the ground state's own method and magnetic order, for a metal or an insulator. They leave out the longitudinal shift, anharmonicity and the rest of the zone, so they can't show that a crystal is stable. Against 15 or more crystals' measurements, r²SCAN's and HSE06's highest frequency was typically 2 or 3% off, more if soft. Our DFT code gives the force constants, or VASP the forces on displaced atoms, from which our own scripts take them. The scripts impose the crystal's symmetry and the acoustic sum rule, and find the modes."}, "notes": ["VASP calculated the vibrations at Γ from displacements in vdW-DF3-opt2, for the relaxed crystal."], "structure": {"cell": {"a": 5.661}, "sites": [["Cu", "4a", 0, 0, 0], ["Br", "4c", 0.25, 0.25, 0.25]], "relaxed_in": "vdW-DF3-opt2", "starting_structure": "a measured one from the Crystallography Open Database"}, "values": {"lowest_optical_vibration_at_Γ_in_cm⁻¹": 133, "highest_vibration_at_Γ_without_the_longitudinal_shift_in_cm⁻¹": 133}, "notes_on_the_results": {"notes": ["Optical vibrations at Γ in cm⁻¹: 133 (×3). Its kinetic energy is 56% Cu and 44% Br. In a polar crystal these are the transverse frequencies.", "Each element's frequency in cm⁻¹, if one of its atoms moved in every primitive cell, all in step, with the other atoms held, as a root mean square over sites and directions: Cu 99 and Br 88. The root mean square of all the frequencies at Γ, with the three acoustic ones as zero, is 94 cm⁻¹."]}, "run_times": {"this_calculation": ["VASP, vdW-DF3-opt2 forces in one displaced cell for Γ phonons, 2 runs (2 atoms, 9×9×9 k-mesh): 30 to 46 s each on 16 vCPUs (AMD EPYC)."]}}